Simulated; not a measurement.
{"title": "A matched pair for the selective deposition of Ru: Ru(EtCp)(dmpd), with no inhibitor, on Ru(0001) and on Ta₂O₅", "precursor": "Ru(EtCp)(dmpd) [(2,4-dimethylpentadienyl)(ethylcyclopentadienyl)ruthenium]", "co-reactant": "H₂ [hydrogen]", "series": ["Selective deposition: each precursor, with no inhibitor, on two surfaces. The first is bare Ru(0001), and the second is amorphous Ta₂O₅ with 4.7 OH per nm²", "Selective deposition: Ru(EtCp)(dmpd) [(2,4-dimethylpentadienyl)(ethylcyclopentadienyl)ruthenium], with no inhibitor, on two surfaces. The first is bare Ru(0001), and the second is each member in turn"], "method": "Plane-wave PAW DFT, on periodic slabs. Learned potentials quenched any glass and proposed the poses and paths, and r²SCAN+rVV10 refined the lowest, so it gives the structures, bond lengths and charges. The other functionals' energies are single points on those structures, with hybrids only where the slab has a gap. A lower pose or path may exist, and only a few sorts of first reaction were searched.", "known_errors": "Such calculations failed our test of whether they predict a measured selectivity. A kinetic rule, which we fixed beforehand, turned their energies into a call of growth on one surface, on the other, or with no selectivity. It was right for 22 of 50 published cases (44%), where always saying “no selectivity” is right for 25. Of the 25 selective cases it got 6 and had 3 backwards, and it called 9 of the other 25 selective. Where all the functionals agreed it was right for 19 of 38. On 24 further cases it got 11, as does that same guess. This tests the slabs, the energies and that rule together, and says nothing of any one energy's accuracy. The simpler comparisons of rates that are given here weren't tested themselves, and neither they nor the methods' agreement should be read as a forecast of whether or where a film grows. Each surface is one small, ideal patch, which is taken to stay as it is. A rate is that of the most reactive site that was found, however scarce, so a face with few such sites can seem as reactive as one with many. Steps, grain boundaries, dirt, later reactions, the precursor's decomposition in the gas and the growth of nuclei are left out, so a ratio of first steps' rates isn't a film's selectivity. This method's transition states missed our check against measurements: r²SCAN+rVV10 put 18 of 19, mostly of small molecules on silicon and metals, lower against the gas than experiments do, and was off by 0.38 eV on average (76% of their mean size, or 3.7 decades in a rate at 250 °C), and rev-vdW-DF2 by 0.30 eV (59%). A second check judged r²SCAN+rVV10's mean errors by pass marks that we fixed beforehand. Its measurements are mostly of small molecules, and its desorptions mostly of weakly bound ones, near 200 K. The 55 free-energy barriers to desorption from metals were 22% off, mostly too high, which passes, but is no better than guessing one value for all (rev-vdW-DF2 was 30% off, mostly too low, and misses). Without Au and Ag r²SCAN+rVV10's error is 32%, which would miss. The 31 on bare oxides and graphite were 18% off, which passes (rev-vdW-DF2 was 29% off, and misses). The 20 prefactors of desorption were 1.5 decades off, mostly too high, which only just passes, but is no better than guessing one value for all. The 16 free-energy barriers to a first reaction on metals were 26% off, mostly too low, which misses (rev-vdW-DF2 was 26% off, mostly too low, and misses). The 14 free-energy barriers to a layer's decomposition on metals were 51% off, mostly too high, which misses, and is no better than guessing one value for all (rev-vdW-DF2 was 50% off, and misses). The worst was four times too high, in a perfect layer that left its fragments no free site, and 3 more layers gave no value. The 10 chances that a precursor reacts at a collision were 4.2 decades off, too high in 8, which misses, and is no better than guessing one value for all (rev-vdW-DF2 was 4.0 decades off, too high in 8, and misses). About half of those references are our estimates from the dose that saturates a face, whereas the calculation is for its best site. The 12 chances that H₂ or CH₄ reacts at a collision with a metal were 1.6 decades off, too high in 12, which passes (rev-vdW-DF2 was 1.0 decades off, too high in 10, and passes). The 43 full layers' densities were 27% off, which misses. On metals the outcome was right for 42 of 43 molecules that react on heating, and 18 of 27 that leave whole, which misses. Another 5 of its slowest cases hadn't ended. No rate was checked for a precursor of Mo, Ru or Hf, on a native oxide, or for any precursor on a layer. The Ta₂O₅ slab isn't in its lowest form. The values here count from the slab as it was prepared, unless they say otherwise.", "definitions": "Energies are electronic ones, in eV, with no zero-point term. A binding energy, a top and a reaction energy count from the surface and the molecule apart, and are negative where they lie lower. A reaction's top is its highest saddle, or what stands in for one, and its products may lie higher still. Its barrier is that top above the whole molecule's bound state, as it's given. No barrier was searched between that state and the gas or a path's start, so the desorption barrier is taken as the binding's size. A reaction's values are those of the site where its path was followed, and its product may lie lower at another. A table of the fastest reaction's rates takes each method's own fastest at each temperature. A star marks what is bound to the surface, and ·H a molecule or ligand that has taken up a hydrogen.", "rates": {"about": "Rates are by transition-state theory, from each named method's energies on r²SCAN+rVV10's structures, with a value for each temperature. The spread is the range of the methods' logarithms. rev-vdW-DF2 and optB88-vdW are close kin, so their agreement shows little. Gases are ideal, with their translation, rigid rotation, symmetry number and spin. Calculated vibrations are r²SCAN+rVV10's harmonic ones, of the whole molecule and of the surface's light atoms that it engages. A small imaginary one counts as real, and any under 50 cm⁻¹ is raised to that. Estimated vibrations come from a rule of ours, which turns a gas's rigid motions into soft vibrations and is fitted to calculated ones, so their prefactors are only typical ones. On 919 calculated states, most of them outside that fit, it misses the free energy's thermal part by 12% on average (about 13-fold in a rate at 280 °C), and by far more with bulky ligands, so it's shifted to match a like calculated state where there is one. Where H₂ meets a precursor's fragment, the estimate for a top or an added product is instead the median of the like calculated ones, which misses those by 7% on average. Every site is taken to cover 0.2 nm², to match the calculated one, to ignore its neighbours and to trap each molecule that strikes it while it's empty. Desorption follows from that by detailed balance. “At once” marks a constant over kT/h, about 10¹³ s⁻¹, where this theory fails and no spread is given. A reaction's rate is how fast an unreacted site is converted for good, if that were its only reaction. A product can fall back until its by-product leaves, or until a further step uses it up, which is assumed to take a second. Only the time that a site spends unreacted is counted, so a rate can exceed that step's. An H atom that splits off an arriving molecule on a metal is assumed not to return. The rate includes the wait for a molecule, so it can't exceed the collisions, and methods that all reach that limit may still differ on the barrier. Tunnelling, other conformers and a weakly bound molecule's free gliding are left out, so the spread isn't the whole error. These are single steps on an ideal face, and not rates of growth.", "celsius": [150, 250, 350], "pressures_Pa": {"precursor": 10, "co-reactant": 100}}, "surfaces": {"Ru(0001)": {"is": "bare Ru(0001)", "work_function_eV": {"r²SCAN+rVV10": 5.15}}, "Ta₂O₅": {"is": "amorphous Ta₂O₅ with 4.7 OH per nm²", "note": "This is one patch of 1.3 nm² of one glass, whose sites differ from each other and from other patches'.", "slab's_band_edges_from_the_vacuum_eV": {"r²SCAN+rVV10": {"highest_filled": -6.63, "lowest_empty": -2.87}, "HSE06-D3(BJ)": {"highest_filled": -7.41, "lowest_empty": -2.54}}}}, "precursor_on_the_clean_surfaces": {"Ru(0001)": {"cell": "1.01 nm², 64 atoms before the gas, 3×3 k-points and 510 eV", "doubts": ["Some of these results are doubtful; see the notes after them."], "whole_molecule": {"shortest_distances_Å": {"its Ru to the face's Ru": 2.6, "its C to the face's Ru": 2.1}, "its_most_stretched_bond": "Ru–C, by 100%", "bader_charge_of_the_bound_molecule_e": -0.73, "binding_energy_eV": {"r²SCAN+rVV10": -3.23, "rev-vdW-DF2": -2.71, "optB88-vdW": -2.52, "spread": "0.71 eV (22%)"}, "vibrations": "calculated", "desorption": {"log10_prefactor_per_second_at_250_C": 19.5, "log10_rate_constant_per_second": {"r²SCAN+rVV10": [-21.1, -13.4, -8.1], "rev-vdW-DF2": [-14.9, -8.3, -3.9], "optB88-vdW": [-12.7, -6.5, -2.3], "spread": [8.4, 6.9, 5.8]}}}, "fastest_reaction_by_r²SCAN+rVV10_at_250_C": {"equation": "Ru(EtCp)(dmpd) → C₁₄H₁₉Ru* + H*, by C–H scission", "doubts": ["Its top is the highest structure on the lowest way through all that DFT's search calculated, and may be no true saddle.", "Some of these results are doubtful; see the notes after them."], "sort": "scission of one of its C–H bonds", "lengths_at_its_top_Å": {"C–H, parting": 1.54}, "bader_charge_of_the_gas's_atoms_at_its_end_e": -1.09, "barrier_eV": {"r²SCAN+rVV10": 0.22, "rev-vdW-DF2": 0.22, "optB88-vdW": 0.28, "spread": "0.06 eV (27%)"}, "top_eV": {"r²SCAN+rVV10": -3.01, "rev-vdW-DF2": -2.49, "optB88-vdW": -2.24, "spread": "0.77 eV (26%)"}, "reaction_energy_eV": {"r²SCAN+rVV10": -3.53, "rev-vdW-DF2": -2.98, "optB88-vdW": -2.74, "spread": "0.79 eV (22%)"}, "vibrations": "calculated", "log10_prefactor_per_second_at_250_C": 13.0, "notes_on_the_results": {"doubts": ["An approximate top stands in for its transition state, so its rate is rough."]}}, "log10_rate_of_the_fastest_reaction_per_site_per_second": {"r²SCAN+rVV10": [4.2, 4.1, 4.1], "rev-vdW-DF2": [4.2, 4.1, 4.1], "optB88-vdW": [4.2, 4.1, 4.1], "spread": [0.0, 0.0, 0.0]}, "notes_on_the_results": {"doubts": ["The bound molecule comes within 2.5 Å of its periodic image, so its energy includes that contact.", "The bound molecule has a bond far longer than in the gas (Ru–C, by 100%), so it's only loosely called whole. Its binding, and the barriers that count from it, are those of a molecule that has already opened or partly come apart."]}}}, "co_reactant_on_the_clean_surface": {"Ru(0001)": {"cell": "1.01 nm², 64 atoms before the gas, 3×3 k-points and 510 eV", "doubts": ["Some of these results are doubtful; see the notes after them."], "whole_molecule": {"shortest_distances_Å": {"its H to the face's Ru": 1.7}, "its_most_stretched_bond": "H–H, by 28%", "bader_charge_of_the_bound_molecule_e": -0.07, "binding_energy_eV": {"r²SCAN+rVV10": -0.68, "rev-vdW-DF2": -0.51, "optB88-vdW": -0.43, "spread": "0.25 eV (37%)"}, "vibrations": "calculated", "desorption": {"log10_prefactor_per_second_at_250_C": 14.7, "log10_rate_constant_per_second": {"r²SCAN+rVV10": [7.1, 8.5, 9.5], "rev-vdW-DF2": [9.1, 10.2, 10.9], "optB88-vdW": [10.1, 11.0, 11.6], "spread": [3.0, 2.5, 2.1]}}}, "fastest_reaction_by_r²SCAN+rVV10_at_250_C": {"equation": "H₂ → H* + H*", "doubts": ["Some of these results are doubtful; see the notes after them."], "sort": "scission of its H–H bond", "lengths_at_its_top_Å": {"H–H, parting": 1.17}, "bader_charge_of_the_gas's_atoms_at_its_end_e": -0.56, "barrier_eV": {"r²SCAN+rVV10": 0.02, "rev-vdW-DF2": 0.03, "optB88-vdW": 0.04, "spread": "0.02 eV"}, "top_eV": {"r²SCAN+rVV10": -0.66, "rev-vdW-DF2": -0.48, "optB88-vdW": -0.38, "spread": "0.28 eV (42%)"}, "reaction_energy_eV": {"r²SCAN+rVV10": -1.38, "rev-vdW-DF2": -1.17, "optB88-vdW": -1.04, "spread": "0.34 eV (25%)"}, "vibrations": "calculated", "notes_on_the_results": {"doubts": ["By r²SCAN+rVV10 at 250 °C its H could return within a second, so its rate holds only if that H is carried off."]}}, "log10_rate_of_the_fastest_reaction_per_site_per_second": {"r²SCAN+rVV10": [6.3, 6.2, 6.2], "rev-vdW-DF2": [6.3, 6.2, 6.2], "optB88-vdW": [6.3, 6.2, 6.2], "spread": [0.0, 0.0, 0.0]}, "notes_on_the_results": {"doubts": ["The bound molecule has a bond far longer than in the gas (H–H, by 28%), so it's only loosely called whole."]}}}, "co_reactant_on_what_the_precursor_leaves_at_250_C": {"Ta₂O₅": {"the_fragment": "It's the product of O–H* + Ru(EtCp)(dmpd) → O–Ru(EtCp)* + Hdmpd. The fragment is taken as given. By r²SCAN+rVV10 at 250 °C and 10 Pa it forms at 10^-4.1 s⁻¹ for each site. That first reaction has doubts of its own. An atom that is called the face's may be the fragment's.", "cell": "1.27 nm², 118 atoms before the gas, 1×1 k-points and 540 eV", "doubts": ["Some of these results are doubtful; see the notes after them."], "whole_molecule": {"shortest_distances_Å": {"its H to the face's Ru": 1.68}, "its_most_stretched_bond": "H–H, by 24%", "bader_charge_of_the_bound_molecule_e": -0.09, "binding_energy_eV": {"r²SCAN+rVV10": -0.5, "rev-vdW-DF2": -0.37, "optB88-vdW": -0.37, "HSE06-D3(BJ)": -0.51, "ωB97M-V": -0.55, "spread": "0.18 eV (36%)"}, "vibrations": "calculated", "desorption": {"log10_prefactor_per_second_at_250_C": 15.5, "log10_rate_constant_per_second": {"r²SCAN+rVV10": [10.5, 11.5, 12.1], "rev-vdW-DF2": [12.0, 12.7, "at once"], "optB88-vdW": [12.0, 12.7, "at once"], "HSE06-D3(BJ)": [10.4, 11.3, 12.0], "ωB97M-V": [9.9, 10.9, 11.7], "spread": [2.1, 1.8, null]}}}, "fastest_reaction_by_r²SCAN+rVV10_at_250_C": {"equation": "Ru(EtCp)* + H₂ → RuH(EtCp)* + H*, with that H on an atom that held the fragment", "doubts": ["Some of these results are doubtful; see the notes after them."], "sort": "scission of its H–H bond across the fragment's bond to the face", "lengths_at_its_top_Å": {"H–H, parting": 1.18, "H–O, forming": 1.15, "Ru–H, forming": 1.76}, "bader_charge_of_the_gas's_atoms_at_its_end_e": 0.3, "barrier_eV": {"r²SCAN+rVV10": 1.2, "rev-vdW-DF2": 1.18, "optB88-vdW": 1.24, "HSE06-D3(BJ)": 1.21, "ωB97M-V": 1.32, "spread": "0.14 eV (12%)"}, "reaction_energy_eV": {"r²SCAN+rVV10": 0.04, "rev-vdW-DF2": 0.16, "optB88-vdW": 0.22, "HSE06-D3(BJ)": 0.09, "ωB97M-V": 0.09, "spread": "0.18 eV"}, "vibrations": "calculated", "log10_prefactor_per_second_at_250_C": 13.0, "notes_on_the_results": {"doubts": ["By r²SCAN+rVV10 at 250 °C its product mostly falls back, so its rate rests on the assumed further step, and would be higher if that is quicker."]}}, "log10_rate_of_the_fastest_reaction_per_site_per_second": {"r²SCAN+rVV10": [-11.8, -11.4], "rev-vdW-DF2": [-13.2, -12.5, -12.1], "optB88-vdW": [-13.9, -13.1, -12.5], "HSE06-D3(BJ)": [-12.4, -11.9, -11.5], "ωB97M-V": [-12.4, -11.9, -11.5]}, "other_reactions": [{"equation": "Ru(EtCp)* + H₂ → RuH* + EtCpH", "doubts": ["Some of these results are doubtful; see the notes after them."], "r²SCAN+rVV10": {"reaction_energy_with_the_by_product_in_the_gas_eV": 4.11, "the_same_with_the_product_settled_to_a_lower_form_which_the_rates_do_not_use_eV": 2.79}, "notes_on_the_results": {"doubts": ["Its top is a constrained structure, and no saddle.", "Its rate has the by-product leave before the product takes its settled form. If the two go together, the reaction may last more readily than its rate says, by up to 12.7 decades in r²SCAN+rVV10 at 250 °C."]}}], "notes_on_the_results": {"doubts": ["The bound molecule has a bond far longer than in the gas (H–H, by 24%), so it's only loosely called whole."]}}}, "comparison": {"about": "These are calculated steps on ideal slabs, and no forecast of whether or where a film grows, even where the methods agree. A rule that we built on such steps called 22 of 50 published cases of selective deposition rightly (44%), where always saying “no selectivity” gets 25. What follows comes from the same states as the rates above. The precursor's uptake is how often an empty site gains it for at least a second. Where the bound molecule stays that long, every collision is assumed to count, less any that a calculated saddle before that state turns back. Otherwise it's the collisions times the chance of its likeliest reaction that leaves its central atom there. It has a range where a product can fall back or carry that atom off, or where the whole molecule, if it ignored its neighbours, would fill most sites but leaves within a second, as the further step that uses that state up takes a second or no time. Where r²SCAN+rVV10 has a by-product leave within that second, its calculated exit is the further step, and gives no range.", "log10_of_the_precursor's_uptake_on_Ru(0001)_over_that_on_Ta₂O₅": {"r²SCAN+rVV10": ["0.0 to 8.3", 8.2, 6.7], "rev-vdW-DF2": ["1.3 to 11.0", 9.3, 7.6], "optB88-vdW": ["0.0 to 5.6", 5.9, 4.7], "spread": [5.4, 3.4, 2.9]}, "at_250_C": "By r²SCAN+rVV10, on Ru(0001) the precursor binds by 3.2 eV and stays, and is assumed to be taken up at every collision, which is an upper limit, as any barrier on its way in is left out. On Ru(0001) its bound state already has a bond far longer than in the gas, and so is partly reacted. On Ta₂O₅ the precursor is taken up by reacting (O–H* + Ru(EtCp)(dmpd) → O–Ru(EtCp)* + Hdmpd (one of its paths)), at about 10^-4 s⁻¹. On Ta₂O₅ that reaction may have an easier way than the one that is given, so the rate may be too low. Its calculated uptake is at least tenfold faster on Ru(0001) by all 3 methods."}}